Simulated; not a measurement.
{"formula": "Er3Al5O12", "space_group": "Ia-3d", "property": "the elastic constants, and the bulk, shear and Young's moduli, in a hybrid", "method": {"name": "small strains in a hybrid, starting from the crystal as relaxed in r²SCAN0", "program": "dft", "run_in": "r²SCAN0", "as_run": ["The DFT code strained the relaxed crystal in r²SCAN0. Its stresses are corrected for a coarse k-mesh by runs of r²SCAN."], "in_general": "The crystal is strained slightly along each independent direction, in the hybrid that relaxed it and its own magnetic order. Each cell's atoms are relaxed on a coarse k-mesh, and r²SCAN's change of stress on a fine one corrects for that, except in a magnetic or correlated insulator, or where a strain nearly closes r²SCAN's gap. The moduli are Hill's means at 0 K. The DFT code relaxes the crystal and each strained cell's atoms, and gives the stresses. Our own scripts combine them and fit the constants.", "caveats": ["Our PAW files hold the 4f electrons of Er in the core, as those of a trivalent ion, so its 4f moments and levels are left out unless a method treats that shell by name."]}, "notes": ["The DFT code strained the relaxed crystal in r²SCAN0. Its stresses are corrected for a coarse k-mesh by runs of r²SCAN."], "values": {"bulk_modulus_in_GPa": 205, "shear_modulus_in_GPa": 124, "Young's_modulus_in_GPa": 309}, "structure": {"cell": {"a": 11.868}, "sites": [["Er", "24c", 0.125, 0, 0.25], ["Al", "16a", 0, 0, 0], ["Al", "24d", 0.375, 0, 0.25], ["O", "96h", 0.0302, 0.0516, 0.6493]], "relaxed_in": "r²SCAN0", "starting_structure": "a measured one from the Crystallography Open Database"}, "notes_on_the_results": {"notes": ["Elastic constants in GPa (atoms relaxed under strains of about 1%): C₁₁ = 366, C₁₂ = 124, C₄₄ = 126.", "A polycrystal, by Hill's mean: bulk modulus 205 GPa, shear modulus 124 GPa, Young's modulus 309 GPa, Poisson's ratio 0.25.", "Held at r²SCAN0's lattice and not its own, and with its atoms relaxed, r²SCAN gives a bulk modulus of 208 GPa and a shear modulus of 120 GPa."]}, "run_times": {"this_calculation": ["r²SCAN relaxation in a fixed cell for the elastic constants, 3 runs (80 atoms, 3×3×3 k-mesh): from 34 s to 60 s (both of those: 5 steps) on 16 vCPUs, summing to 2.2 min.", "r²SCAN0 relaxation in a fixed cell for the elastic constants, 2 runs (80 atoms, 2 k-points, 4 steps): 14 to 15 min each on 16 vCPUs (Intel Xeon).", "r²SCAN single point for the elastic constants, 2 runs (80 atoms, 2 k-points): 11 s each on 4 vCPUs (AMD EPYC).", "r²SCAN single point for the elastic constants, 2 runs (80 atoms, 3×3×3 k-mesh): 35 to 42 s each on 16 vCPUs (Intel Xeon).", "Together these used 8.8 vCPU-hours."]}}